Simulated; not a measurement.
{"formula": "TmMoO4F", "space_group": "C2/m", "property": "point defect", "of": {"defect": "interstitial H"}, "method": {"name": "HSE06 supercell at one k-point, with the atoms held where r²SCAN left them after a search in PBEsol, and corrected for its size", "program": "VASP 6.6.1, with our DFT code for the band gap and the permittivities, and pydefect 0.10.1 for the correction"}, "notes": ["Charges from +1 to −1 were calculated, in a supercell of 56 atoms whose images lie 9.7 Å apart. There, at one mean-value k-point, away from Γ, VASP relaxed eleven defect structures with PBEsol, and then, with r²SCAN, the best at each charge that the defect held. A relaxation stops, often at its first step in the second functional, once it is predicted to gain under 4 meV more in the first or 8 meV in the second, and that gain is counted. One that runs out of steps may have up to 50 meV left. The size correction (after Kumagai and Oba) uses a static permittivity of 7.5 to 9.8 by axis.", "Only its likeliest places were calculated, so a lower one may have been missed. Only the nearest neighbours are listed, so longer bonds may be left out.", "The remaining notes are on the crystal's structure and ground state.", "Tm is calculated as trivalent, with its 4f electrons held in the core, so their moment and levels are left out. Its PAW file is pslibrary's, regenerated with an added f projector that was set by agreement with VASP.", "Tm's empty 4f level may really lie below the conduction band, and narrow the gap.", "The gap in r²SCAN is usually too narrow, unless a real 4f level lies inside it."], "caution": "Some of these results are doubtful; see the notes after them.", "values": {"host_band_gap_eV": 5.22, "stable_charges": [1, 0, -1], "transition_levels": [{"charges": "+1/0", "above_valence_band_eV": 3.81, "below_conduction_band_eV": 1.41}, {"charges": "0/-1", "above_valence_band_eV": 5.11, "below_conduction_band_eV": 0.11}]}, "structure": {"cell": {"a": 9.344, "b": 7.185, "c": 6.868, "beta": 108.5}, "sites": [["Tm", "4i", 0.2017, 0, 0.1052], ["Mo", "4i", 0.3475, 0, 0.7195], ["O", "4i", 0.2605, 0, 0.4548], ["O", "4i", 0.4563, 0, 0.2215], ["O", "8j", 0.2094, 0.3082, 0.158], ["F", "4i", 0.0128, 0, 0.8287]], "relaxed_in": "r²SCAN", "starting_structure": "a calculated one from the Open Quantum Materials Database"}, "ground_state": {"method": "r²SCAN", "program": "our DFT code", "energy_above_hull_meV_per_atom": 28, "magnetic_order_without_4f_moments": "none"}, "notes_on_the_results": {"notes": ["VASP then ran HSE06 on three of the defect's structures and on the perfect cell, with the atoms held. Those are the states that were stable in r²SCAN or might become so, and the hybrid hasn't tested any other charge. The valence-band top is the perfect cell's highest level, moved by r²SCAN's step from its k-point to the true top, and the gap of 5.2 eV is HSE06's by our DFT code. The 4f electrons of Tm are held in the core, so any band edge, level or trapping that they would bring is left out.", "As the Fermi level rises through the gap, the defect's charge goes from +1 to 0, then −1. (+1/0) lies 3.81 eV above the valence-band top and 1.41 eV below the conduction-band bottom. (0/−1) lies 5.11 eV above the valence-band top and 0.11 eV below the conduction-band bottom.", "Counting from the valence-band top, the study from r²SCAN's energies, in the same gap, has (+1/0) at 3.91 eV; (0/−1) at 4.73 eV.", "At a charge of +1, it has 1 O at 1.07 Å. At a charge of 0, with one unpaired electron and 86% of the atoms' spin on one Mo, it has 1 O at 1.01 Å. At a charge of −1, it has 1 Mo at 1.73 Å.", "The level (0/−1) lies so near the conduction-band bottom that the charge −1 may not be stable. In the study in r²SCAN, the last electron at a charge of −1 is bound hardly more deeply, if at all, than one that traps itself in the perfect crystal, which gains 0.98 eV with its self-interaction avoided. So it may belong or pass to the host, and that charge may not be stable. In such a compound of Mo, HSE06's gap may be too wide as well as too narrow, and the levels' depths err with it.", "The remaining notes are on the crystal's structure and ground state.", "The crystal lies 28 meV per atom above another structure of this formula, one from the Materials Project in space group P2_1/c."], "on_the_method": {"known_error": "This sort of defect wasn't checked systematically, but donors' levels deeper than 0.1 eV were 0.3 eV from measured ones on average, and anion vacancies' 0.5 eV."}}, "run_times": {"this_property": ["Our DFT code, r²SCAN single point (14 atoms, 48 k-points): 11 s on 4 vCPUs (Intel Xeon).", "Our DFT code, HSE06 single point with band energies (14 atoms, 30 k-points, bands at 3 k-points): 58 s on 16 vCPUs (Intel Xeon).", "Our DFT code, r²SCAN single point with band energies (14 atoms, 105 k-points, bands at 4 k-points): 32 s on 4 vCPUs (Intel Xeon).", "Our DFT code, r²SCAN DFPT Γ-point phonons, permittivity and Born charges with their ground state (14 atoms, 48 k-points): 4.7 min on 16 vCPUs (AMD EPYC).", "pydefect, finite-size charge corrections, 14 runs: 2 s each on 4 vCPUs, summing to 28 s.", "Its runs, timed or not, include those on the perfect crystal, and the semilocal search for the defect's structures."]}}